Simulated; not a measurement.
{"formula": "MgNiCo3O8", "space_group": "R-3m", "property": "refractive index and optical absorption", "method": {"name": "r²SCAN+U by independent particles, moved to HSE06's gap, without excitons, local fields, phonons or spin–orbit coupling", "program": "dft", "known_error": "We have no test on magnets, and in our tests on 54 other crystals with direct gaps over 1.2 eV, it missed the refractive index measured below the gap by 3% on average."}, "notes": ["In a magnet one shift for all transitions is crude, and those within an ion's own shell, which colour many such crystals, are missing.", "The onsets share the error of HSE06's gap. In our tests on 44 magnetic insulators of 3d metals, HSE06 missed the measured gap, mostly an edge of absorption, by 0.7 eV on average, and was usually too wide.", "Coordinates of k are in the reciprocal axes of the conventional cell.", "The remaining notes are on the crystal's structure and ground state.", "In our tests on oxides, the gap in r²SCAN with a U missed measured ones by 0.5 eV on average, and was about as often too wide as too narrow.", "r²SCAN+U can choose the wrong magnetic order, or give one to a crystal that really has none."], "caution": "The crystal's structure or ground state is in some doubt; see the notes after the results.", "values": {"refractive_index_at_long_wavelengths": 2.59, "electronic_permittivity": 6.72, "refractive_index_at_589_nm": 3.54, "refractive_index_at_589_nm_by_polarisation": {"across c": 3.98, "along c": 2.47}, "birefringence_at_long_wavelengths": 0.527, "birefringence_at_589_nm": 1.506, "abbe_number": null, "onset_of_direct_absorption_at_1_per_μm_eV": 2.1, "onset_above_band_gap_eV": 0.05, "onset_of_direct_absorption_at_10_per_μm_eV": 2.13, "direct_absorption_at_589_nm_per_μm": 4.5, "efficiency_of_an_ideal_solar_cell_0.5_μm_thick_by_direct_absorption_percent": 20.1}, "structure": {"cell": {"a": 5.692, "c": 14.594}, "sites": [["Mg", "3a", 0, 0, 0], ["Ni", "3b", 0, 0, 0.5], ["Co", "9d", 0.5, 0, 0.5], ["O", "6c", 0, 0, 0.2326], ["O", "18h", 0.1538, 0.8462, 0.0988]], "relaxed_in": "r²SCAN+U (U = 2.4 eV on Ni and 2.3 eV on Co)", "starting_structure": "a calculated one from the Materials Project"}, "ground_state": {"method": "r²SCAN+U", "program": "dft", "energy_above_hull_meV_per_atom": 107, "magnetic_order": "ferrimagnetic", "kind_of_order_is_decided_in_this_method": false}, "notes_on_the_results": {"notes": ["Every transition is moved up by 0.91 eV, which makes the least direct gap 2.10 eV, as in HSE06. The band gap in HSE06 is 2.05 eV, and without phonons nothing is absorbed between the two.", "The transition across r²SCAN+U's least direct gap, at the zone-boundary point k = (0, 0.5, 1), is weak: its Kane energy 2|p|²/m is 0.28 eV, as a mean over polarisations (0.41 across c and 0.01 along c). The first transition at that point whose mean Kane energy is 1 eV or more lies 1.14 eV higher. But absorption is strong just above that gap, so the transition across the least direct gap doesn't describe the edge.", "The polarisations' onsets lie close together: their spread, from where one reaches 1 per μm to where all do, is 0.05 eV.", "Up to 9 eV, the mean ε₂, smoothed, has peaks of 4.1 at 2.3 eV, 9.8 at 3.6 eV, 9.4 at 4.6 eV and 3.3 at 7.7 eV.", "Light of 589 nm lies above the direct gap, so the index there is the real part of a complex one, which we haven't tested and which can change fast with the wavelength. The mean index doesn't rise from 656 nm to 486, where it is 2.97 and 2.81, so it has no Abbe number.", "Sunlight (AM1.5G) offers 13.5 mA/cm² above the band gap of 2.05 eV, of which a film 500 nm thick on a mirror, with no reflection at its front, absorbs 12.4. With only the radiative loss of a perfect absorber with that gap, a film's efficiency would be 20.1%.", "The remaining notes are on the crystal's structure and ground state.", "Another structure of this formula, one from the Materials Project in space group R3m, lies 28 meV per atom below the crystal.", "The magnetic order is undecided, since the lowest states are too close to rank with confidence."]}, "run_times": {"this_property": ["HSE06 single point with band energies (13 atoms, 4×4×4 k-mesh, bands at 3 k-points, spin-polarised): 43 s on 16 vCPUs (AMD EPYC).", "r²SCAN+U single point with independent-particle optics, 2 runs (13 atoms, 7×7×7 k-mesh, spin-polarised): 71 s (1 k-point for the optics, 37 empty bands) and 16 min (54 empty bands) on 4 vCPUs (AMD EPYC).", "Together these used 80 vCPU-minutes."]}}